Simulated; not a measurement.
{"formula": "CsCrP2Se3S4", "space_group": "C2", "property": "orbital make-up of the electronic states", "method": {"name": "r²SCAN+rVV10, with Löwdin's projections of the states", "program": "our DFT code", "known_error": "In our tests on 61 crystals, our DFT code and VASP agreed within 0.05 eV on a centre and 1 point on a share nine times in ten, but another choice of orbitals often changes a share by 10 to 60% of itself, and typically moves a centre by 0.1 eV, or by 0.3 for an early metal's d and 0.7 for a metal's p."}, "notes": ["Our DFT code projects the states on free atoms' orbitals, made orthogonal by Löwdin's method, and our own script averages over energy, so counts and shares are approximate.", "A shell's centre is the mean energy of the middle 80% of its filled states, over all its element's atoms, and its marks are the means around their 10% and 90% points. Its count includes its share of the bonds, so a formally empty shell has one too.", "Energies are from the valence-band top, and states are counted down to −17 eV. A shell may have gaps between its marks, so its centre is a mean and needn't be a level. Weight in a distant band can pull a mark far out, and the centre too.", "The shares of the highest filled and the lowest empty state are means over any states that are degenerate with them. Those within 0.3 eV can differ, since a flatter band nearby can outweigh that state.", "The rest of the states lies in shells that aren't named, such as most elements' outer s, or in no orbital, as between the atoms. Most metals' empty p shells aren't projected on, so their neighbours' counts and shares take in part of that weight.", "The empty d shell of Cs isn't projected on, so the other atoms' shares take in part of that weight.", "These states are calculated without spin–orbit coupling, which would split Cs 5p and Se 4p.", "The remaining notes are on the crystal's structure and ground state.", "Without a U, the gap in r²SCAN+rVV10 of a compound with moments on an open d shell can be several times too narrow.", "r²SCAN+rVV10 can choose the wrong magnetic order, or give one to a crystal that really has none."], "structure": {"cell": {"a": 8.902, "b": 9.66, "c": 6.872, "beta": 96.84}, "sites": [["Cs", "2a", 0, 0, 0], ["Cr", "2b", 0, 0.6115, 0.5], ["P", "4c", 0.2038, 0.2668, 0.5774], ["Se", "2b", 0, 0.1231, 0.5], ["Se", "4c", 0.1535, 0.6381, 0.2134], ["S", "4c", 0.1432, 0.4418, 0.7074], ["S", "4c", 0.1764, 0.783, 0.6541]], "relaxed_in": "r²SCAN+rVV10", "starting_structure": "a calculated one from the Open Quantum Materials Database"}, "values": {"filled_shells": {"Cs 5p": {"electrons_per_atom": 6.0, "centre_eV": -7.63, "lower_mark_eV": -7.8, "upper_mark_eV": -7.3}, "Cr 3d": {"electrons_per_atom": 4.7, "centre_eV": -1.86, "lower_mark_eV": -4.7, "upper_mark_eV": -0.4}, "P 3p": {"electrons_per_atom": 2.9, "centre_eV": null, "lower_mark_eV": null, "upper_mark_eV": -3.7}, "Se 4p": {"electrons_per_atom": 4.4, "centre_eV": -2.34, "lower_mark_eV": -6.1, "upper_mark_eV": -0.5}, "S 3p": {"electrons_per_atom": 4.6, "centre_eV": -2.59, "lower_mark_eV": -6.1, "upper_mark_eV": -0.6}}, "shares_within_0.3_eV_of_the_valence_band_top_percent": {"Se 4p": 44, "S 3p": 29, "Cr 3d": 23, "P 3p": 1, "the rest": 3}, "shares_within_0.3_eV_of_the_conduction_band_bottom_percent": {"Cr 3d": 46, "S 3p": 19, "Se 4p": 18, "P 3p": 4, "the rest": 13}, "shares_of_the_highest_filled_state_percent": {"Se 4p": 59, "S 3p": 21, "Cr 3d": 17, "the rest": 3}, "shares_of_the_lowest_empty_state_percent": {"Cr 3d": 52, "S 3p": 24, "Se 4p": 7, "P 3p": 6, "the rest": 11}}, "ground_state": {"method": "r²SCAN+rVV10", "program": "our DFT code", "energy_above_hull_meV_per_atom": 1, "magnetic_order": "antiferromagnetic"}, "notes_on_the_results": {"notes": ["Part of P 3p lies far down, among the s bands, which pull its lower mark down to −13.2 eV, and can pull its centre too, which comes out at −7.23 eV, so neither is given as a value.", "The highest energy at which Cs 5p holds most of the states is −7.41 eV, and the next band begins 1.55 eV above that."]}, "run_times": {"this_property": ["Our DFT code, r²SCAN+rVV10 single point with density of states (22 atoms, 36 k-points, 336-point k-mesh for the density of states, spin-polarised): 6.0 min on 16 vCPUs (Intel Xeon)."]}}